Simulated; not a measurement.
{"formula": "Sc6Ge2SbTe3", "space_group": "C2/m", "property": "relaxed structure and formation energy", "method": {"name": "r²SCAN", "program": "dft", "known_error": "On compounds other than oxides and halides in our tests, it missed measured formation enthalpies by 0.06 eV per atom and volumes by 1.6% on average. Its competing phases and elements may have used any of our builds. Put on one zero, their energies agreed within 0.13 meV per atom in nine of ten, but about one magnetic run in fifty ended in another state."}, "notes": ["A learned potential took the relaxation's first steps, and DFT finished it. No distortion of lower symmetry was looked for, except any that an order of spins or orbitals brings, so the crystal may be unstable against one.", "The values with spin–orbit coupling rest on a further run, with no atom moved. All the others leave it out.", "The hull is built from a list of measured and predicted phases of these elements, in the same method. Most of those were relaxed by a learned potential and then loosely by DFT, which in a few left the potential's cell as it was.", "In our tests the cohesive energies of 22 transition metals missed by 0.4 eV per atom on average, and a compound carries its elements' errors in proportion.", "The states at the Fermi level are averaged over about 0.1 eV.", "A label such as Sc1 counts that element's sites, in the structure's order.", "Our list of phases has no other structure of this formula, so none was compared."], "values": {"formation_energy_eV_per_atom": -1.216, "energy_above_hull_meV_per_atom": 10, "cohesive_energy_eV_per_atom": 4.66, "band_gap_eV": 0.0, "states_at_fermi_level_per_eV_per_atom": 0.24, "unenhanced_sommerfeld_coefficient_mJ_per_K2_per_mol_of_atoms": 0.56, "density_g_per_cm3": 5.27, "volume_Å3_per_atom": 24.13, "magnetic_order": "none", "formation_energy_with_spin_orbit_eV_per_atom": -1.212, "band_gap_with_spin_orbit_eV": 0.0, "states_at_fermi_level_with_spin_orbit_per_eV_per_atom": 0.24, "dimensions_of_bonding": 3, "is_polar": false, "nearest_neighbours_Å": {"Sc–Ge": 2.7, "Sc–Sb": 2.87, "Sc–Te": 2.93}, "neighbours": {"Sc1": "2 Ge at 2.74 Å, 1 Sb at 2.92 Å and 3 Te (1 at 2.94 and 2 at 3.05 Å)", "Sc2": "3 Ge (1 at 2.72 and 2 at 2.76 Å) and 3 Te (2 at 3.04 and 1 at 3.05 Å)", "Sc3": "1 Ge at 2.70 Å, 2 Sb at 2.87 Å and 3 Te (2 at 2.93 and 1 at 3.06 Å)", "Ge": "6 Sc at 2.70 to 2.76 Å [octahedron, angles 85 to 96°]", "Sb": "6 Sc (4 at 2.87 and 2 at 2.92 Å) [octahedron, angles 83 to 97°]", "Te1": "6 Sc (4 at 2.93 and 2 at 3.05 Å) [TeSc₆ octahedron, angles 83 to 97°]", "Te2": "6 Sc at 2.94 to 3.06 Å [TeSc₆ octahedron, angles 82 to 96°]"}, "shortest_distances_of_other_pairs_Å": {"Sc–Sc": 3.7}, "lowest_mixture_of_other_formulas": [{"formula": "Sc2GeTe", "space_group": "P6_3/mmc", "share_of_atoms": 0.667, "formation_energy_eV_per_atom": -1.204, "structure_is_by_analogy": true}, {"formula": "Sc2SbTe", "space_group": "P6_3/mmc", "share_of_atoms": 0.333, "formation_energy_eV_per_atom": -1.27, "structure_is_by_analogy": true}], "energy_above_that_mixture_meV_per_atom": 10}, "structure": {"cell": {"a": 17.877, "b": 4.059, "c": 8.222, "beta": 103.9}, "sites": [["Sc", "4i", 0.1679, 0, 0.1125], ["Sc", "4i", 0.1752, 0, 0.5663], ["Sc", "4i", 0.4875, 0, 0.7488], ["Ge", "4i", 0.332, 0, 0.6639], ["Sb", "2a", 0, 0, 0], ["Te", "2c", 0, 0, 0.5], ["Te", "4i", 0.3365, 0, 0.1659]], "relaxed_in": "r²SCAN", "before_relaxation": {"source": "a calculated one from the Alexandria database", "space_group": "C2/m", "cell": {"a": 17.858, "b": 4.063, "c": 8.233, "beta": 103.86}, "sites": [["Sc", "4i", 0.1681, 0, 0.1121], ["Sc", "4i", 0.1744, 0, 0.567], ["Sc", "4i", 0.488, 0, 0.7485], ["Ge", "4i", 0.3318, 0, 0.6635], ["Sb", "2a", 0, 0, 0], ["Te", "2c", 0, 0, 0.5], ["Te", "4i", 0.3369, 0, 0.1656]]}}, "notes_on_the_results": {"notes": ["Through its 3 Te, each Sc shares edges with 3 Sc, and corners with 9 Sc (Sc–Te–Sc 82 to 180°). That count leaves out Ge and Sb.", "The formation energy is relative to hcp Sc (ferromagnetic in r²SCAN, unlike the real metal; the moments lower that metal by about 40 meV per Sc atom), diamond Ge, rhombohedral Sb and trigonal Te.", "The relaxed crystal is itself among the listed phases, one from Alexandria.", "No lower state came from starting with parallel spins."]}, "run_times": {"relaxation_and_ground_state": ["The learned potential PET-MAD, first guess at the structure, which DFT may not use (12 atoms): 16 s on 4 vCPUs (Intel Xeon).", "r²SCAN single point, 2 runs (12 atoms): 17 s (36 k-points, spin-polarised) and 17 s (135 k-points, light settings) on 4 vCPUs (AMD EPYC).", "r²SCAN single point, 3 runs (12 atoms): from 9 s (135 k-points, spin-polarised, light settings) to 13 s (288 k-points) on 16 vCPUs (AMD EPYC), summing to 33 s.", "r²SCAN relaxation (12 atoms, 135 k-points, 5 steps): 14 s on 16 vCPUs (AMD EPYC).", "r²SCAN single point with band energies (12 atoms, 160 k-points, bands at 225 k-points): 17 s on 16 vCPUs (AMD EPYC).", "r²SCAN single point with density of states (12 atoms, 80 k-points, 640-point k-mesh for the density of states): 16 s on 16 vCPUs (AMD EPYC).", "r²SCAN+SOC single point with density of states (12 atoms, 80 k-points, 640-point k-mesh for the density of states): 42 s on 16 vCPUs (AMD EPYC).", "Together these used 36 vCPU-minutes."]}}